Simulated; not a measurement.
{"formula": "Fe3O4", "space_group": "Imma", "property": "vacancy", "of": {"defect": "Fe vacancy", "charge": 0}, "method": {"name": "r²SCAN+U (U = 2.5 eV on Fe) supercell, relaxed in a fixed cell", "program": "dft"}, "notes": ["Those differ slightly, which adds to the error of any difference between the runs, and can by itself fail a check.", "Only the neutral defect was calculated, though in a crystal with a gap a charged one may cost less.", "An element's sites are numbered in the order in which the structure lists them.", "The remaining notes are on the crystal's structure and ground state.", "In our tests on oxides, the gap in r²SCAN with a U missed measured ones by 0.5 eV on average, and was about as often too wide as too narrow.", "r²SCAN+U can choose the wrong magnetic order, or give one to a crystal that really has none.", "With a U, an order of the d orbitals can distort a crystal far more than it really does."], "values": {"formation_energy_with_its_atom_put_in_its_element_eV": null, "element_as": null, "change_of_net_moment_muB": null}, "structure": {"cell": {"a": 5.914, "b": 5.979, "c": 8.506}, "sites": [["Fe", "4a", 0, 0, 0], ["Fe", "4c", 0.25, 0.25, 0.25], ["Fe", "4e", 0, 0.25, 0.6309], ["O", "8h", 0, 0.0041, 0.2382], ["O", "8i", 0.2358, 0.25, 0.9982]], "relaxed_in": "r²SCAN+U (U = 2.5 eV on Fe)", "starting_structure": "a measured one from the Crystallography Open Database"}, "ground_state": {"method": "r²SCAN+U", "program": "dft", "energy_above_hull_meV_per_atom": 0, "magnetic_order": "ferrimagnetic"}, "notes_on_the_results": {"notes": ["Its energy isn't settled. The crystal itself has a lower form, into which the defect lets it relax. With the atom put back, the supercell of 84 atoms relaxes to 3 meV per atom under the crystal, or 0.26 eV in all. There O has moved furthest, by 0.14 Å, and to within 0.1 Å the space group is P-1. It changes how the orbitals are filled over 5.1 Å away, so the supercell has left the crystal's state. In a supercell of 84 atoms that repeats every 10.4 Å, the calculation gave 1.29 eV for the vacancy on Fe1, against Fe's fitted energy. The vacancy is set against the supercell relaxed without it, which lies 0.26 eV under the undistorted crystal. The cell's net moment changed by −2.00 μB. A lone vacancy's energy in this crystal may be very different, so nothing here counts as a value. A learned potential (PET-OMat) finds the crystal itself ready to distort, as DFT does, so DFT started from the undistorted crystal. There was no general search for other minima, and one may be lower. Two further starting structures for DFT, on one of the sites, had a new bond between two of the vacancy's anions. Those gave no clearly lower form.", "The remaining notes are on the crystal's structure and ground state.", "The crystal's relaxation began in space group Fd-3m with 14 atoms in the primitive cell, and didn't keep that symmetry."]}, "run_times": {"this_property": ["The learned potential PET-OMat, relaxations of a supercell with a vacancy (83 atoms, 3 defect positions): 55 s on 16 vCPUs (Intel Xeon).", "r²SCAN+U relaxation in a fixed cell, 13 runs (16 k-points, spin-polarised): from 4.1 min (83 atoms, 9 steps) to 49 min (83 atoms, 25 steps) on 16 vCPUs (AMD EPYC), summing to 4.5 h.", "r²SCAN+U single point, 2 runs (14 atoms, spin-polarised): 48 s (96 k-points) and 3.3 min (360 k-points) on 4 vCPUs (Intel Xeon 6975P-C).", "r²SCAN+U single point (83 atoms, 60 k-points, spin-polarised): 6.2 min on 16 vCPUs (AMD EPYC).", "r²SCAN+U relaxation in a fixed cell, with its SCF unconverged, 4 runs (83 atoms, 16 k-points, spin-polarised): from 17 min to 3.7 h (15 steps) on 16 vCPUs (AMD EPYC), summing to 4.9 h.", "r²SCAN+U relaxation in a fixed cell, 2 runs (83 atoms, 16 k-points, spin-polarised): 2.0 h (7 steps) and 4.5 h (8 steps) on 32 vCPUs (AMD EPYC).", "r²SCAN+U relaxation in a fixed cell, unfinished (83 atoms, 16 k-points, spin-polarised): 5.0 h on 32 vCPUs (AMD EPYC).", "r²SCAN+U single point, with its SCF unconverged (84 atoms, 60 k-points, spin-polarised): 43 min on 32 vCPUs (AMD EPYC).", "r²SCAN+U single point, out of memory (84 atoms, 60 k-points, spin-polarised): 11 s on 32 vCPUs (AMD EPYC).", "r²SCAN+U single point (84 atoms, 60 k-points, spin-polarised): 42 min on 32 vCPUs (AMD EPYC).", "Together these used 565 vCPU-hours.", "Its runs, timed or not, include those on the perfect crystal, but not any shared ones behind its element's energy."]}}